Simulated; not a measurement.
{"formula": "CaCuO2", "space_group": "Cmmm", "property": "altermagnetism and spin splitting", "method": {"name": "r²SCAN", "program": "dft", "known_error": "Its classing of a given order agreed with a second analysis for all 137 antiferromagnets in our tests, so it is as sure as the calculated order and structure."}, "notes": ["The remaining notes are on the crystal's structure and ground state.", "The crystal's relaxation began in space group P2_12_12 with 16 atoms in the primitive cell, and ended within 0.03 Å of the higher symmetry of space group Cmmm.", "A real form can lie above another if it is made at high pressure or temperature. DFT can also misrank two forms, as r²SCAN puts rutile above anatase, and hcp Co above bcc.", "r²SCAN can choose the wrong magnetic order, or give one to a crystal that really has none."], "caution": "The crystal's structure or ground state is in some doubt; see the notes after the results.", "structure": {"cell": {"a": 5.408, "b": 11.029, "c": 3.143}, "sites": [["Ca", "4i", 0, 0.1357, 0], ["Cu", "4j", 0, 0.3775, 0.5], ["O", "4f", 0.25, 0.25, 0.5], ["O", "4h", 0.2461, 0, 0.5]], "relaxed_in": "r²SCAN", "starting_structure": "a calculated one from the Materials Project"}, "values": {"is_altermagnet": false, "largest_spin_moment_within_a_sphere_μB": 0.52}, "measured": ["Measured on CaCuO2 (P4/mmm): ordered moment 0.51 μB (for Cu)."], "ground_state": {"method": "r²SCAN", "program": "dft", "energy_above_hull_meV_per_atom": 57, "magnetic_order": "antiferromagnetic"}, "notes_on_the_results": {"notes": ["In the calculated order, spins are parallel out to 2.70 Å, and opposed in all of the Cu–Cu pairs at 3.14 Å and in all at 3.90 Å. The real crystal's pattern can be another.", "It isn't an altermagnet, since a translation takes one spin's atoms to the other's, which makes the two spins' bands the same at every k-point. None of the orders that were searched is one.", "The remaining notes are on the crystal's structure and ground state.", "Another structure of this formula, one from the Materials Project in space group P4/mmm, lies 49 meV per atom below the crystal.", "Without a U, the gap in r²SCAN of a compound with moments on an open d shell can be several times too narrow."]}}